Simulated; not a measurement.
{"formula": "Pd5ZnIn2", "space_group": "Pbam", "property": "Bader charges", "method": {"name": "r²SCAN, with Bader's analysis of the density", "program": "our DFT code", "known_error": "In our tests on over 100 crystals, our DFT code's and VASP's mean charges of an element differed by 0.01 e in the median, and by about 0.3 e at most, in perchlorates, where our DFT code's match a calculation with all the electrons."}, "notes": ["A Bader charge is not an oxidation state: in a salt it's usually smaller, and in an alloy it also counts how the atoms share the space.", "Our own script averages the atoms' charges, and gives any maximum of the density on a bond between two like atoms of a non-metal or metalloid to those atoms.", "Electrons between the atoms, as in an electride, count as an atom's unless the density has a maximum there."], "values": {"mean_charges_e": {"Pd": -0.4, "Zn": 0.45, "In": 0.78}, "mean_basin_volumes_Å3": {"Pd": 17.1, "Zn": 11.8, "In": 14.8}}, "structure": {"cell": {"a": 5.576, "b": 10.971, "c": 4.143}, "sites": [["Pd", "2a", 0, 0, 0], ["Pd", "4g", 0.0622, 0.2594, 0], ["Pd", "4h", 0.1919, 0.606, 0.5], ["Zn", "2c", 0, 0.5, 0], ["In", "4h", 0.1842, 0.86, 0.5]], "relaxed_in": "r²SCAN", "starting_structure": "a calculated one from the Alexandria database"}, "ground_state": {"method": "r²SCAN", "program": "our DFT code", "energy_above_hull_meV_per_atom": 0, "magnetic_order": "none"}, "run_times": {"this_property": ["Our DFT code, r²SCAN single point with Bader charges (16 atoms, 378 k-points): 18 s on 16 vCPUs (AMD EPYC)."]}}